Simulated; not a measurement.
{"formula": "Mg4FeRh5", "space_group": "P4/mmm", "property": "Bader charges", "method": {"name": "r²SCAN, with Bader's analysis of the density", "program": "our DFT code", "known_error": "In our tests on over 100 crystals, our DFT code's and VASP's mean charges of an element differed by 0.01 e in the median, and by about 0.3 e at most, in perchlorates, where our DFT code's match a calculation with all the electrons."}, "notes": ["Sites are numbered by element in the order of the structure's list, and are given only where an element's atoms differ by 0.05 e or more.", "A Bader charge is not an oxidation state: in a salt it's usually smaller, and in an alloy it also counts how the atoms share the space.", "Our own script averages the atoms' charges, and gives any maximum of the density on a bond between two like atoms of a non-metal or metalloid to those atoms.", "Electrons between the atoms, as in an electride, count as an atom's unless the density has a maximum there.", "The remaining notes are on the crystal's structure and ground state.", "r²SCAN puts the magnetic metals Cr, Fe and Co too low in energy beside many of their compounds, so one that has been made can seem unstable, most of all where that element is among its competing phases.", "r²SCAN can give a metal moments that are too large, or that the real one lacks, and can choose the wrong order."], "structure": {"cell": {"a": 3.065, "c": 15.384}, "sites": [["Mg", "2g", 0, 0, 0.1975], ["Mg", "2g", 0, 0, 0.3987], ["Fe", "1a", 0, 0, 0], ["Rh", "1d", 0.5, 0.5, 0.5], ["Rh", "2h", 0.5, 0.5, 0.0921], ["Rh", "2h", 0.5, 0.5, 0.2972]], "relaxed_in": "r²SCAN", "starting_structure": "a calculated one from the Alexandria database"}, "values": {"mean_charges_e": {"Mg": 1.58, "Fe": 0.69, "Rh": -1.41}, "charges_of_unlike_sites_e": {"Rh1": -1.59, "Rh2": -1.1, "Rh3": -1.62}, "mean_basin_volumes_Å3": {"Mg": 5.1, "Fe": 10.6, "Rh": 22.7}}, "ground_state": {"method": "r²SCAN", "program": "our DFT code", "energy_above_hull_meV_per_atom": 3, "magnetic_order": "ferromagnetic"}, "run_times": {"this_property": ["Our DFT code, r²SCAN single point with Bader charges (10 atoms, 1,024 k-points, spin-polarised): 28 s on 16 vCPUs (AMD EPYC)."]}}